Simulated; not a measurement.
{"fragment": "SiH2", "formula": "SiH2", "face": "Ru(0001)", "about": "Part of a network of reactions for the thermal atomic layer deposition of Ru on itself. The slab was cut from the crystal at rev-vdW-DF2's lattice (a = 2.711, c = 4.276 Å), and is 6.4 Å thick, with its lowest 50% of atoms held. In rev-vdW-DF2's tests of this slab with Cl, CO and an adatom, a finer k-mesh than the energies' moved an energy of adsorption by up to 0.01 eV (0.5%), a wider cell (where the site was the same) by 0.01 eV (0.6%), and more held layers by 0.07 eV (3.3%), where the percentages are of those energies' mean size.", "method": "Plane-wave PAW DFT. rev-vdW-DF2 made the structures and vibrations, from starts that learned potentials proposed, and r²SCAN+rVV10, optB88-vdW and RPBE are single points on those structures. optB88-vdW is close kin to rev-vdW-DF2, so their agreement shows little, and RPBE has no dispersion, so it binds large fragments too weakly. A star marks what is adsorbed. Each fragment is alone in its cell on a clean face, where a film that grows is crowded and rough. Energies are electronic, with no zero-point energy unless they say so. The slab is Ru64, with its lowest 32 atoms held, in a cell of 1.02 nm² by 22.5 Å, with a dipole correction. Its k-mesh is 2×2 shifted for structures and 3×3 shifted for energies, which are extrapolated from a Gaussian smearing of 0.2 eV. Each energy had a search for lower electronic states. rev-vdW-DF2's also tested for a magnet, and the other methods have spin only where it found one. Free molecules and solids were relaxed in rev-vdW-DF2 too, in cells and meshes of their own, and each method has one cutoff for them and the slab. Atoms count as bonded within 1.22 times the sum of their covalent radii plus 0.1 Å, and hollows of different stacking aren't told apart. Wavenumbers are with the slab held still, so by the reduced mass the stretch of a bond to one of its atoms is too low, by up to about half where that atom is much the lighter.", "search": "The learned potential PET-MAD relaxed 32 starts, which were made by docking it at random sites. It then tried 16 changes to the lowest. Another learned potential relaxed 48 more starts. DFT relaxed 2 of the proposed structures.", "known_errors": ["Against 9 binding energies of H, O and small molecules on Ru, Rh and Ir, derived from measurements, the mean absolute error was 0.33 eV (29% of the mean size) in rev-vdW-DF2, 0.49 (43%) in r²SCAN+rVV10, 0.33 (29%) in optB88-vdW and 0.29 (25%) in RPBE. In rev-vdW-DF2, all of them were too strong. RPBE's error is mostly that of NH₃ and two alkanes, which it binds too weakly or not at all. In rev-vdW-DF2, 7 differences between them of over 0.2 eV (0.61 on average) were 25% off, and 100% had the right sign. So rev-vdW-DF2 missed our pass mark (0.2 eV and 25%, with differences under 50% off and 85% right in sign). Trends between faces are barely tested. No measured case had a halogen, a precursor or a large ligand, or was on Mo or a compound.", "A random 75 early fragments were searched again, about three times as hard and from another seed. In rev-vdW-DF2 that found a state over 0.1 eV lower (3% of a mean formation energy) in 6 of them, by at most 0.8 eV. The larger ones among them had had about 50 to 65 starts on PET-MAD, where later ones have 112."], "first_starts_that_became_something_else_on_PET-MAD": {"SiH* + H*": 8, "2 H* + Si*": 3}, "formation_energy_eV": {"reaction": "SiH4(g) → SiH2* + H2(g)", "rev-vdW-DF2": -2.13, "r²SCAN+rVV10": -2.38, "optB88-vdW": -1.95, "RPBE": -1.6, "range": "0.78 eV, 39% of their mean size (0.43 eV without RPBE)", "signs": "agree"}, "in_rev-vdW-DF2": {"bonded": "Si to 3 Ru; H to 1 Ru", "bonds_to_the_slab_Å": {"Si1–Ru(s)": [2.38, 2.38, 2.38], "H2–Ru(s)": [1.69]}, "own_bonds_Å": {"Si1–H2": 1.88, "Si1–H3": 1.5}, "bader_charge_e": 0.32, "bader_charges_e": {"Si1": 1.22, "H2": -0.29, "H3": -0.61}, "work_function_eV": {"clean": 5.3, "with_it": 5.12}, "d_band_centre_of_the_bonded_atoms_when_clean_eV": -1.46, "largest_move_of_a_slab_atom_Å": 0.11, "wavenumbers_cm-1": "195 201 354 386 458 491 683 1736 2114", "poses_and_their_eV_above_it_on_the_structures_mesh": [["Si to 3 Ru; H to 1 Ru", 0.0], ["Si to 3 Ru; H to 1 Ru", 0.1]], "structure_Å": "Si1 0.00 0.00 1.77; H2 -0.01 1.87 1.74; H3 0.00 0.00 3.27; Ru(s) -1.44 -0.80 0.05; Ru(s) 1.43 -0.80 0.04; Ru(s) 0.00 1.67 0.07"}, "run_times": ["a search for a fragment's poses with the learned potential PET-MAD (67 atoms): 87 s on 16 vCPUs (AMD EPYC).", "relaxations with a learned potential, and not DFT (67 atoms): 4 s on one shared H100.", "rev-vdW-DF2 relaxation of a slab, 3 runs (64 to 67 atoms): 29 to 53 s each on 16 vCPUs (AMD EPYC).", "rev-vdW-DF2 single point on a slab, with a search for lower electronic states, 3 runs (64 to 67 atoms): 16 to 310 s each on 16 vCPUs (AMD EPYC).", "r²SCAN+rVV10 single point on a slab, with a search for lower electronic states, 2 runs (64 to 67 atoms): 130 to 148 s each on 16 vCPUs (AMD EPYC).", "optB88-vdW single point on a slab, with a search for lower electronic states, 2 runs (64 to 67 atoms): 32 to 42 s each on 16 vCPUs (AMD EPYC).", "RPBE single point on a slab, with a search for lower electronic states, 2 runs (64 to 67 atoms): 24 to 28 s each on 16 vCPUs (AMD EPYC).", "rev-vdW-DF2 force constants of an adsorbate by finite differences in the DFT code (67 atoms): 163 s on 16 vCPUs (AMD EPYC)."]}